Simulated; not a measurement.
{"formula": "Fe2TiSi", "space_group": "Fm-3m", "property": "surface energy and band edges", "of": {"face": "(1 0 0)", "terminations": ["2 Fe, with TiSi at 1.41 Å beneath it as cut", "TiSi, with 2 Fe at 1.41 Å beneath it as cut"]}, "method": {"name": "r²SCAN on a slab, with HSE06 for the band edges that are marked so", "program": "dft", "known_error": "We haven't tested such a face's values against measurement."}, "notes": ["The slab has no spin, so any moment that Fe would take up at the face is left out.", "The surface stress is rough: in our test on one face of a metal, it went from 0.8 to 1.9 N/m with the mesh and the thickness.", "The cut breaks 25.1 Fe–Si (2.44 Å), 25.1 Fe–Ti (2.44 Å), 12.6 Fe–Fe (2.82 Å) and 12.6 Ti–Si (2.82 Å) bonds per nm², for the two new faces together.", "The slab's two sides differ, so its energy and stress are their means, and any pair of numbers is in the order of the terminations.", "The slab is bare and stoichiometric. A learned potential (PET-OMat) chose its cut and starting positions, from which r²SCAN relaxed it, with its middle held. A reconstruction may have been missed.", "The remaining notes are on the crystal's structure and ground state.", "In an intermetallic compound, boride, carbide or silicide of a transition metal, the gap in r²SCAN can be too wide as well as too narrow."], "caution": "Some of these results are doubtful; see the notes after them.", "values": {"mean_surface_energy_J_per_m2": 3.59, "ionisation_energy_eV": null, "electron_affinity_eV": null, "mean_tensile_surface_stress_averaged_over_directions_N_per_m": 4.7, "outer_atoms_move_out_from_slab_middle_A": [{"Fe": -0.12}, {"Ti": 0.12, "Si": -0.04}]}, "structure": {"cell": {"a": 5.644}, "sites": [["Fe", "8c", 0.25, 0.25, 0.25], ["Ti", "4a", 0, 0, 0], ["Si", "4b", 0.5, 0.5, 0.5]], "relaxed_in": "r²SCAN", "starting_structure": "a calculated one from the Materials Cloud three-dimensional crystals database, as copied in the data set Massive Atomic Diversity", "slab": {"atoms": 32, "thickness_A": 22.6, "surface_cell": {"a": 3.99, "b": 3.99, "gamma": 90.0}}}, "ground_state": {"method": "r²SCAN", "program": "dft", "energy_above_hull_meV_per_atom": 0, "magnetic_order": "none"}, "notes_on_the_results": {"notes": ["Once relaxed, the slab seems to have an electric field inside, which tilts its levels from one face to the other. So its levels are unreliable, and aren't given as values.", "The slab has no gap, because its faces have states of their own or charge passes between them. Moments or a larger reconstruction could open a gap and lower the energy."]}, "run_times": {"this_property": ["The learned potential PET-OMat, first guess at the structure, which DFT may not use (4 atoms): 11 s on 4 vCPUs (AMD EPYC).", "The learned potential PET-OMat, screening and relaxations of candidate slabs, 3 runs (at most 128 atoms): from 30 s (1 face) to 79 s (7 faces) on 16 vCPUs (AMD EPYC), summing to 2.4 min.", "r²SCAN relaxation in a fixed cell, 9 runs (cell with vacuum): from 17 s (20 atoms, 36 k-points, 7 steps) to 47 s (40 atoms, 70 k-points, 2 steps) on 16 vCPUs (AMD EPYC), summing to 4.1 min.", "r²SCAN single point, 8 runs (cell with vacuum): from 18 s (20 atoms, 196 k-points) to 75 s (40 atoms, 140 k-points) on 16 vCPUs (AMD EPYC), summing to 5.6 min.", "r²SCAN single point, 10 runs: from 9 s (4 atoms, 704 k-points) to 60 s (24 atoms, 36 k-points, cell with vacuum) on 4 vCPUs, summing to 5.8 min.", "HSE06 single point with band energies (4 atoms, 7×7×7 k-mesh, bands at 1 k-point): 16 s on 16 vCPUs (AMD EPYC).", "r²SCAN single point with band energies, 2 runs (4 atoms, bands at 1 k-point): 4 s (7×7×7 k-mesh) and 4 s (432 k-points) on 4 vCPUs (AMD EPYC).", "HSE06 single point, 3 runs (cell with vacuum): from 4.5 min (20 atoms, 36 k-points) to 17 min (24 atoms, 36 k-points) on 16 vCPUs (AMD EPYC), summing to 32 min.", "Together these used 12 vCPU-hours.", "These runs were for 3 cuts of its faces together."]}}